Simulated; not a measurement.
{"formula": "K2Na3P3O10", "space_group": "C2/c", "property": "phonon spectrum", "method": {"name": "harmonic phonons by finite displacements in r²SCAN", "program": "The DFT code for the forces and phonopy 4.13 for the interpolation, with our own scripts for the force constants and sums", "known_error": "In our tests of r²SCAN on insulators without moments, the highest optical frequency at Γ, without any longitudinal shift, was typically 1.3% from the measured one (91 crystals) and the entropy at 298 K 1.2% (62), with nine in ten within about 6 and 4%, but one soft polar mode was 30% too low."}, "notes": ["The force constants are from frozen waves at 6 distinct wavevectors, on a superlattice that is at least 11 Å across.", "The LO–TO splitting is from Born charges and ε∞ found by perturbation theory with r²SCAN.", "The optical frequencies at Γ are without the shift of the longitudinal modes.", "The sums over the modes are given whether or not the crystal survives to each temperature, and leave out anharmonicity and thermal expansion.", "An instability between the calculated wavevectors could be missed, as could a weak one to a uniform strain.", "The Debye temperature is that of a Debye spectrum with the same mean frequency, and can lie far from the usual one, which rests on the sound waves.", "The dispersion's lines are in the reciprocal axes of the conventional cell, and run from Γ up to the wave that doubles the primitive cell. A point with * is interpolated, which is least sure for the lowest branches, and can make a real mode imaginary. At ζ = 0 the longitudinal modes have their shift for that direction. Only the lowest and the highest modes are listed, and … stands for the rest.", "Wavevectors q are in the reciprocal axes of the conventional cell.", "The remaining notes are on the crystal's structure and ground state.", "The gap in r²SCAN is typically 20 to 30% too narrow, by our tests."], "structure": {"cell": {"a": 9.813, "b": 5.587, "c": 18.608, "beta": 96.16}, "sites": [["K", "8f", 0.0946, 0.2235, 0.5774], ["Na", "4c", 0.25, 0.25, 0], ["Na", "8f", 0.2193, 0.1885, 0.8297], ["P", "4e", 0, 0.4044, 0.25], ["P", "8f", 0.0677, 0.2743, 0.399], ["O", "8f", 0.0457, 0.211, 0.3116], ["O", "8f", 0.0749, 0.2817, 0.0768], ["O", "8f", 0.1218, 0.4562, 0.7308], ["O", "8f", 0.1429, 0.4888, 0.9054], ["O", "8f", 0.1516, 0.062, 0.4288]], "relaxed_in": "r²SCAN", "starting_structure": "a measured one from the Crystallography Open Database"}, "values": {"has_imaginary_modes": false, "highest_frequency_cm-1": 1240, "optical_frequencies_at_gamma_cm-1": [35, 40, 45, 50, 56, 58, 74, 87, 87, 88, 92, 97, 97, 100, 106, 119, 122, 123, 127, 138, 141, 143, 146, 147, 148, 151, 154, 155, 161, 166, 168, 169, 170, 175, 177, 178, 179, 182, 182, 182, 198, 201, 203, 206, 211, 213, 216, 221, 222, 222, 244, 254, 283, 290, 293, 332, 337, 339, 341, 342, 345, 418, 421, 467, 469, 471, 478, 484, 490, 494, 522, 525, 528, 540, 541, 553, 558, 590, 594, 606, 611, 702, 722, 744, 744, 879, 966, 984, 984, 1007, 1007, 1021, 1022, 1084, 1084, 1136, 1136, 1141, 1142, 1144, 1144, 1149, 1152, 1193, 1197], "highest_longitudinal_frequency_at_gamma_cm-1": 1238, "frequencies_at_zone_boundary_cm-1": {"q = (0, 0, 1/2)": [22, 22, 24, 24, 48, 48, 52, 52, 63, 63, 82, 82, 88, 88, 102, 102, 110, 110, 120, 120, 126, 126, 142, 142, 145, 145, 146, 146, 154, 154, 162, 162, 166, 166, 172, 172, 178, 178, 178, 178, 182, 182, 190, 190, 202, 202, 211, 211, 214, 214, 223, 223, 232, 232, 276, 276, 292, 292, 334, 334, 340, 340, 344, 344, 419, 419, 468, 468, 477, 477, 489, 489, 524, 524, 529, 529, 540, 540, 558, 558, 592, 592, 611, 611, 722, 722, 744, 744, 966, 966, 984, 984, 1007, 1007, 1022, 1022, 1084, 1084, 1136, 1136, 1142, 1142, 1144, 1144, 1151, 1151, 1197, 1197], "q = (1/2, 1/2, 1/2)": [61, 69, 76, 78, 79, 81, 83, 91, 92, 98, 98, 102, 104, 108, 111, 113, 119, 122, 126, 131, 135, 139, 139, 143, 143, 150, 150, 151, 159, 162, 165, 168, 172, 172, 176, 178, 181, 182, 183, 184, 187, 189, 194, 198, 206, 212, 212, 214, 217, 221, 226, 227, 227, 233, 238, 251, 290, 293, 328, 331, 335, 342, 345, 345, 419, 420, 469, 469, 472, 479, 489, 495, 498, 500, 527, 529, 543, 545, 557, 562, 576, 580, 607, 609, 703, 708, 747, 748, 861, 866, 965, 966, 997, 997, 1018, 1018, 1098, 1099, 1133, 1137, 1144, 1146, 1169, 1175, 1196, 1200, 1209, 1216], "q = (1/2, 1/2, 0)": [63, 71, 73, 75, 82, 82, 85, 87, 94, 96, 98, 100, 105, 106, 110, 115, 117, 123, 127, 131, 133, 139, 139, 142, 146, 150, 150, 151, 162, 162, 165, 166, 173, 174, 175, 179, 179, 181, 183, 185, 188, 189, 192, 196, 203, 213, 213, 216, 216, 221, 224, 227, 232, 232, 237, 250, 290, 293, 328, 330, 338, 339, 343, 348, 418, 420, 469, 470, 475, 477, 486, 492, 502, 504, 524, 529, 543, 544, 558, 562, 575, 581, 607, 608, 704, 707, 747, 749, 864, 864, 965, 966, 997, 997, 1018, 1018, 1098, 1099, 1133, 1137, 1144, 1146, 1169, 1175, 1197, 1198, 1211, 1215], "q = (1, 0, 1/2)": [66, 66, 80, 80, 85, 85, 90, 90, 92, 92, 96, 96, 114, 114, 116, 116, 119, 119, 122, 122, 135, 135, 146, 146, 149, 149, 157, 157, 158, 158, 164, 164, 167, 167, 172, 172, 176, 176, 183, 183, 190, 190, 198, 198, 206, 206, 216, 216, 219, 219, 223, 223, 229, 229, 248, 248, 296, 296, 326, 326, 338, 338, 349, 349, 422, 422, 471, 471, 477, 477, 484, 484, 505, 505, 523, 523, 554, 554, 562, 562, 576, 576, 605, 605, 706, 706, 740, 740, 866, 866, 964, 964, 997, 997, 1018, 1018, 1092, 1092, 1143, 1143, 1150, 1150, 1163, 1163, 1190, 1190, 1233, 1233], "q = (1, 0, 0)": [67, 69, 73, 78, 81, 86, 91, 91, 92, 95, 96, 102, 109, 114, 115, 118, 119, 120, 122, 124, 134, 136, 145, 145, 151, 151, 153, 157, 158, 161, 163, 165, 168, 168, 168, 171, 177, 177, 182, 184, 190, 191, 192, 199, 201, 210, 218, 219, 219, 220, 225, 225, 226, 228, 241, 253, 293, 300, 324, 329, 336, 339, 347, 349, 421, 424, 470, 473, 474, 477, 484, 486, 496, 515, 522, 525, 549, 554, 563, 564, 576, 577, 604, 606, 704, 708, 740, 741, 864, 868, 963, 964, 996, 997, 1018, 1018, 1092, 1092, 1142, 1143, 1149, 1150, 1161, 1166, 1184, 1196, 1229, 1236]}, "dispersion_cm-1": {"(ζ, 0, 0)": {"ζ = 0": [0, 0, 0, 35, 40, 45, 50, 56, 58, 74, 87, 88, 89, 92, 97, 97, 100, "…", 1149, 1152, 1165, 1197, 1236], "ζ = 1/2*": [41, 54, 64, 66, 73, 74, 80, 81, 83, 84, 88, 91, 102, 103, 105, "…", 1153, 1176, 1181, 1220, 1236], "ζ = 1": [67, 69, 73, 78, 81, 86, 91, 91, 92, 95, 96, 102, 109, 114, 115, "…", 1166, 1184, 1196, 1229, 1236]}, "(0, ζ, 0)": {"ζ = 0": [0, 0, 0, 35, 40, 45, 50, 56, 58, 74, 87, 87, 89, 92, 97, 97, 100, 108, "…", 1144, 1149, 1193, 1197, 1210], "ζ = 1/2*": [59, 72, 73, 76, 77, 81, 85, 87, 92, 97, 108, 112, 112, 113, 118, 119, "…", 1173, 1193, 1203, 1206, 1208], "ζ = 1": [67, 69, 73, 78, 81, 86, 91, 91, 91, 95, 96, 102, 109, 114, 115, "…", 1166, 1184, 1196, 1229, 1236]}, "(0, 0, ζ)": {"ζ = 0": [0, 0, 0, 35, 40, 45, 50, 56, 58, 74, 87, 89, 89, 97, 97, 100, 106, "…", 1144, 1151, 1152, 1197, 1197], "ζ = 1/4*": [11, 12, 27, 31, 34, 47, 50, 57, 58, 75, 81, 86, 88, 90, 101, "…", 1144, 1151, 1152, 1197, 1197], "ζ = 1/2": [22, 22, 24, 24, 48, 48, 52, 52, 63, 63, 82, 82, 88, 88, 102, 102, 110, 110, 120, 120, 126, 126, 142, 142, 145, 145, 146, 146, 153, 153, "…", 1136, 1136, 1142, 1142, 1144, 1144, 1151, 1151, 1197, 1197]}}, "density_of_states": {"bin_width_cm-1": 100, "percent_of_modes": [11, 30, 13, 6, 8, 9, 2, 4, 2, 4, 4, 7, 2]}, "mean_frequency_cm-1": 426, "mean_frequency_by_element_cm-1": {"K": 130, "Na": 179, "P": 634, "O": 497}, "debye_temperature_of_the_mean_frequency_K": 817, "widest_gap_cm-1": 109, "branch_groups": [{"branches": 56, "range_cm-1": [0, 284], "kinetic_energy_percent": {"O": 38, "Na": 32, "K": 21}}, {"branches": 2, "range_cm-1": [290, 300], "kinetic_energy_percent": {"O": 89}}, {"branches": 6, "range_cm-1": [324, 349], "kinetic_energy_percent": {"O": 86, "P": 12}}, {"branches": 2, "range_cm-1": [418, 424], "kinetic_energy_percent": {"O": 98}}, {"branches": 10, "range_cm-1": [467, 530], "kinetic_energy_percent": {"O": 79, "P": 20}}, {"branches": 6, "range_cm-1": [540, 596], "kinetic_energy_percent": {"O": 74, "P": 25}}, {"branches": 2, "range_cm-1": [604, 611], "kinetic_energy_percent": {"O": 80, "P": 20}}, {"branches": 2, "range_cm-1": [702, 723], "kinetic_energy_percent": {"P": 63, "O": 37}}, {"branches": 2, "range_cm-1": [738, 752], "kinetic_energy_percent": {"O": 71, "P": 29}}, {"branches": 4, "range_cm-1": [861, 986], "kinetic_energy_percent": {"O": 80, "P": 20}}, {"branches": 2, "range_cm-1": [996, 1007], "kinetic_energy_percent": {"O": 96}}, {"branches": 2, "range_cm-1": [1017, 1022], "kinetic_energy_percent": {"O": 88, "P": 12}}, {"branches": 2, "range_cm-1": [1084, 1100], "kinetic_energy_percent": {"O": 68, "P": 32}}, {"branches": 10, "range_cm-1": [1133, 1240], "kinetic_energy_percent": {"O": 55, "P": 45}}], "zero_point_energy_meV_per_atom": 79.2, "vibrational_free_energy_meV_per_atom": {"50 K": 79, "100 K": 77, "200 K": 66, "298 K": 47, "600 K": -43, "1000 K": -215}, "vibrational_entropy_J_per_K_mol_atoms": {"50 K": 1.8, "100 K": 6.4, "200 K": 14.7, "298 K": 21.2, "600 K": 35.2, "1000 K": 46.9}, "isochoric_heat_capacity_J_per_K_mol_atoms": {"50 K": 4.0, "100 K": 9.3, "200 K": 14.7, "298 K": 17.7, "600 K": 22.0, "1000 K": 23.7}, "isochoric_specific_heat_at_298_K_J_per_g_K": 0.797, "mean_on_site_force_constant_N_per_m": {"K": 46, "Na": 48, "P": 1035, "O": 351}, "rms_displacement_along_one_axis_at_298_K_Å": {"K": 0.137, "Na": 0.128, "P": 0.093, "O": 0.12}, "rms_displacement_along_one_axis_at_0_K_Å": {"K": 0.063, "Na": 0.068, "P": 0.045, "O": 0.064}, "rms_displacement_by_axis_at_298_K_Å": {"K": {"a": 0.112, "b": 0.109, "c": 0.176}, "Na": {"a": 0.132, "b": 0.126, "c": 0.123}, "P": {"a": 0.094, "b": 0.09, "c": 0.094}, "O": {"a": 0.122, "b": 0.113, "c": 0.124}}}, "ground_state": {"method": "r²SCAN", "program": "dft", "energy_above_hull_meV_per_atom": 0, "magnetic_order": "none"}, "notes_on_the_results": {"notes": ["The zone's boundary is listed only where a wave doubles the cell. The softest mode there has 40% of its kinetic energy on O, 21% on P, 21% on K and 18% on Na, and moves the atoms mostly along b."]}, "run_times": {"this_property": ["r²SCAN single point, 254 runs: from 11 s (36 atoms, 32 k-points) to 52 s (72 atoms, 16 k-points) on 16 vCPUs, summing to 1.7 h.", "r²SCAN DFPT permittivity and Born charges with their ground state (36 atoms, 24 k-points, further k-points of its own for the field's response): 33 s on 16 vCPUs (AMD EPYC).", "phonopy, phonon spectrum and thermal properties from given force constants (36 atoms): 18 s on 4 vCPUs (AMD EPYC).", "phonopy, phonon density of states from given force constants (36 atoms): 8 s on 4 vCPUs (AMD EPYC).", "phonopy, phonon dispersion from given force constants (36 atoms): 4 s on 4 vCPUs (Intel Xeon).", "Together these used 27 vCPU-hours."]}}